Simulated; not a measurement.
{"title": "SiF₄(g) → SiF₃* + F*, at whichever two nearby dimer atoms give the lowest path (bare Ge and bare Ge) on Ge(001)-2×1", "sort": "dissociative adsorption", "process": "epitaxy on Ge from the vapour, or its doping, pretreatment or contamination", "equation": "SiF₄(g) → SiF₃* + F*", "surface": "Ge(001)-2×1: rows of dimers, eight to a cell. It is clean. The site is whichever two nearby dimer atoms give the lowest path (Ge and Ge), which are bare. In the equation, * marks a group on the surface.", "molecules": ["silicon tetrafluoride"], "series": [{"series": "dissociative adsorption, as the reaction changes (crystal: Ge; face: (001)-2×1; cover of the other sites: none; at whichever two nearby dimer atoms give the lowest path (bare Ge and bare Ge))", "what_changes": "the reaction", "here": "SiF₄(g) → SiF₃* + F*"}, {"series": "dissociative adsorption, as the crystal changes (reaction: SiF₄(g) → SiF₃* + F*; face: (001)-2×1; cover of the other sites: none; site: whichever two nearby dimer atoms give the lowest path)", "what_changes": "the crystal", "here": "Ge, at whichever two nearby dimer atoms give the lowest path (bare Ge and bare Ge)"}], "method": {"slab": "The slab has 7 atomic layers, and was built at the bulk's r²SCAN+rVV10 lattice constants. Its lowest two layers are held, as is the underside's ending of H. The top's reconstruction and cover were chosen, and weren't tested against others. For this record DFT relaxed all but the 64 held atoms of the slab's 144 (Ge₁₁₂H₃₂), in a periodic cell of 16.00 by 16.00 Å at 90° (2.56 nm²) that is 27.5 Å high.", "dft": "Plane-wave PAW DFT in our DFT code, with a cutoff of 570 eV (around which the plane waves fade out), the single k-point (0.25, 0.25), Gaussian smearing of 0.02 eV and a dipole correction. Each gas is one molecule in a box, at the same cutoff. Structures were converged on r²SCAN+rVV10's own forces, to 0.03 eV/Å unless a doubt says otherwise, by our optimiser, in which a learned potential only chooses the next point. Each energy is then a single point with a search for lower electronic states, magnetic ones included. The values in HSE06-D3(BJ), rev-vdW-DF2 and RPBE are such single points on r²SCAN+rVV10's structures, and not those methods' own minima or saddles. RPBE has no dispersion term, so can put a state that dispersion binds, as it does a large adsorbed molecule, far too high.", "search": "Paths were searched with the potential PET-MAD (PET-MAD-S 1.6, learned from r²SCAN without spin), with D3(BJ) added. From 10 choices of reacting atoms it relaxed 112 poses with the bonds half made, tried to climb from 16 of them to saddles, and drove the bonds from 10 other starts, and found 14 paths, repeats included. The choices were of these sorts: the two halves go to the two atoms of one dimer; the two halves go to neighbouring atoms of two dimers in one row; the two halves go to facing atoms of two dimer rows; the two halves go to opposite ends of two neighbouring dimers. 4 of the lowest paths were then tried in DFT. The record gives one that runs downhill from the gas if there is one, and otherwise the lowest, preferring those without side reactions. Each saddle has a negative curvature in DFT, and was followed down on both sides. A lower path, or another reaction altogether, may exist. Any barrier between the gas and the path's start wasn't searched for in DFT.", "zero_point_terms": "They are harmonic, from the vibrations of 11 atoms at and around the reacting bonds, with all the others held. Each is for r²SCAN+rVV10's own states, and needn't suit a method whose value is between others.", "warnings": "The optimiser's points go through the program's interface for dynamics, which can warn of a trajectory's energy whenever the search jumps to an unrelated structure. A real change of electronic state at a given structure shows against its single point, and is then listed as a doubt."}, "known_errors": ["This sort of step missed our check against measurements. Against 3 measured activation energies of hydrides' and HCl's sticking on Si(001) and Ge(001), with zero-point terms added and the lowest of our mechanisms for each, r²SCAN+rVV10 was off by 0.33 eV on average (98% of their mean size), and too low in each. On the same structures the error was 0.26 eV (77%) in HSE06-D3(BJ), 0.21 eV (62%) in rev-vdW-DF2, 0.19 eV (57%) in RPBE. An apparent activation energy of sticking is only a rough measure of the saddle's energy from the gas.", "In 94 random steps of this kind, a second search with two to four times the tries found a path more than 0.1 eV lower, or one with no barrier, in 6, where barriers averaged 1.0 eV. Six slower ones hadn't ended, and neither search can find a mechanism that wasn't among its routes.", "On our structures, mostly of non-metals, VASP's single points repeated 133 of r²SCAN+rVV10's barriers to 0.008 eV on average (1% of their mean size), and 159 reaction energies to 0.012 eV (1%). A finer k-mesh moved such values by under 0.01 eV on average (under 1%), and by 0.17 eV at most.", "Energies are electronic ones, extrapolated to no smearing, with no zero-point, thermal or entropy terms and no spin–orbit coupling. They hold for this slab and coverage, and the slab's size wasn't varied for this case."], "reacting_bonds": {"site_and_mechanism": "the two halves go to the two atoms of one dimer", "bonds_to_form": ["Si145–Ge12", "F146–Ge11"], "bonds_to_break": ["Si145–F146"]}, "outcome": "One saddle was found on the path.", "values": [{"quantity": "barrier", "definition": "The energy of the saddle less that of the adsorbed complex. The path itself starts 0.08 eV above the latter, and no barrier between those two was calculated.", "eV": {"r²SCAN+rVV10": 0.72, "HSE06-D3(BJ)": 0.8, "rev-vdW-DF2": 0.76, "RPBE": 0.87}, "agreement": "The slab's 3 methods with dispersion span 0.08 eV, or 11% of r²SCAN+rVV10's value.", "zero_point_term_to_add_eV": {"r²SCAN+rVV10": -0.02}}, {"quantity": "saddle's energy from the gas", "definition": "The energy of the saddle less that of the reactants apart. It's negative where the saddle lies below the gas's level.", "eV": {"r²SCAN+rVV10": 0.41, "HSE06-D3(BJ)": 0.44, "rev-vdW-DF2": 0.52, "RPBE": 0.96}, "agreement": "The slab's 3 methods with dispersion agree on the sign, and span 0.11 eV, or 27% of r²SCAN+rVV10's value. RPBE, without dispersion, has the same sign as r²SCAN+rVV10.", "zero_point_term_to_add_eV": {"r²SCAN+rVV10": -0.01}}, {"quantity": "reverse barrier", "definition": "The energy of the saddle less that of the path's end.", "eV": {"r²SCAN+rVV10": 0.89, "HSE06-D3(BJ)": 0.99, "rev-vdW-DF2": 0.8, "RPBE": 0.94}, "agreement": "The slab's 3 methods with dispersion span 0.19 eV, or 21% of r²SCAN+rVV10's value.", "zero_point_term_to_add_eV": {"r²SCAN+rVV10": 0.0}}, {"quantity": "largest rise", "definition": "Each method's own largest rise from one state to a later one, between the reactants and the products, among the states that it calculated. In r²SCAN+rVV10 it's from the adsorbed complex to the saddle.", "eV": {"r²SCAN+rVV10": 0.72, "HSE06-D3(BJ)": 0.8, "rev-vdW-DF2": 0.76, "RPBE": 0.96}, "agreement": "The slab's 3 methods with dispersion span 0.08 eV, or 11% of r²SCAN+rVV10's value.", "zero_point_term_to_add_eV": {"r²SCAN+rVV10": -0.02}}, {"quantity": "adsorption energy", "definition": "The energy of the adsorbed complex less that of the reactants apart. It's negative where the gas binds, before it reacts. Only places near the reacting sites were searched.", "eV": {"r²SCAN+rVV10": -0.31, "HSE06-D3(BJ)": -0.36, "rev-vdW-DF2": -0.24, "RPBE": 0.09}, "agreement": "The slab's 3 methods with dispersion agree on the sign, and span 0.12 eV, or 39% of r²SCAN+rVV10's value. RPBE, without dispersion, has the opposite sign to r²SCAN+rVV10.", "zero_point_term_to_add_eV": {"r²SCAN+rVV10": 0.01}}, {"quantity": "reaction energy", "definition": "The energy of the path's end less that of the reactants apart. It's negative where the step releases energy. The product is the minimum in which this path ends, and may not be the lowest.", "eV": {"r²SCAN+rVV10": -0.48, "HSE06-D3(BJ)": -0.54, "rev-vdW-DF2": -0.28, "RPBE": 0.02}, "agreement": "The slab's 3 methods with dispersion agree on the sign, and span 0.26 eV, or 54% of r²SCAN+rVV10's value.", "zero_point_term_to_add_eV": {"r²SCAN+rVV10": 0.0}}], "rate_constants": {"about": "log₁₀ of rates in s⁻¹ over one saddle at one site, by harmonic transition-state theory. Each takes its method's energies, and r²SCAN+rVV10's quantum vibrations of the atoms that the zero-point terms cover, with those under 50 cm⁻¹ raised to that. The spread is that of the methods with dispersion. It isn't the whole error, since tunnelling, other paths, anharmonic motion and the other atoms' entropy are left out. None is given where a barrier is too low for the theory, or from a molecule that the method binds by under 3kT. They haven't been checked against measurements, and aren't rates of growth or etching.", "tables": [{"of": "From the gas over the saddle. It's for a free site and an ideal gas at 1 Torr, and holds while adsorbed molecules mostly desorb again. None is given where they would mostly fill the site.", "rates": [{"celsius": 300, "log10_per_second": {"r²SCAN+rVV10": -2.4, "HSE06-D3(BJ)": -2.7, "rev-vdW-DF2": -3.3, "RPBE": -7.2}, "spread_in_decades": 0.9}, {"celsius": 400, "log10_per_second": {"r²SCAN+rVV10": -1.8, "HSE06-D3(BJ)": -2.0, "rev-vdW-DF2": -2.6, "RPBE": -5.9}, "spread_in_decades": 0.8}, {"celsius": 500, "log10_per_second": {"r²SCAN+rVV10": -1.3, "HSE06-D3(BJ)": -1.5, "rev-vdW-DF2": -2.0, "RPBE": -4.8}, "spread_in_decades": 0.7}]}, {"of": "From the adsorbed complex over the saddle. The molecule can desorb instead, so this doesn't rank gases by how readily they react.", "rates": [{"celsius": 300, "log10_per_second": {"r²SCAN+rVV10": 5.0, "HSE06-D3(BJ)": 4.3, "rev-vdW-DF2": 4.7, "RPBE": null}, "spread_in_decades": 0.7}, {"celsius": 400, "log10_per_second": {"r²SCAN+rVV10": 5.9, "HSE06-D3(BJ)": 5.3, "rev-vdW-DF2": 5.6, "RPBE": null}, "spread_in_decades": 0.6}, {"celsius": 500, "log10_per_second": {"r²SCAN+rVV10": 6.6, "HSE06-D3(BJ)": 6.1, "rev-vdW-DF2": 6.3, "RPBE": null}, "spread_in_decades": 0.5}]}, {"of": "Backwards from the path's end over the saddle.", "rates": [{"celsius": 300, "log10_per_second": {"r²SCAN+rVV10": 4.4, "HSE06-D3(BJ)": 3.5, "rev-vdW-DF2": 5.1, "RPBE": 3.9}, "spread_in_decades": 1.6}, {"celsius": 400, "log10_per_second": {"r²SCAN+rVV10": 5.5, "HSE06-D3(BJ)": 4.8, "rev-vdW-DF2": 6.2, "RPBE": 5.1}, "spread_in_decades": 1.4}, {"celsius": 500, "log10_per_second": {"r²SCAN+rVV10": 6.4, "HSE06-D3(BJ)": 5.7, "rev-vdW-DF2": 6.9, "RPBE": 6.0}, "spread_in_decades": 1.2}]}]}, "notes": ["A separate search over sites and conformers found no product of this equation alone that lies more than 0.05 eV below this path's."], "states": {"about": "All of these are r²SCAN+rVV10's, unless a key names another method. An atom's number is its place in the cell, and a bonded neighbour is any atom within about 1.3 times the sum of the covalent radii, which at a saddle can be a mere contact. Energies count from the surface before the step, with any arriving gas far away. An imaginary wavenumber is from DFT's curvature along a direction that the optimiser's model gave, so its size is a lower limit. Bader's charges are left out where their basins were doubtful, and on a slab with covalent bonds between like atoms, where their signs can mislead. Löwdin's are on another scale, and are too positive by the electrons that their orbitals miss, as their mean shows. A slab's gap and edges are those of the whole thin slab at its k-points, surface states and underside included, so they aren't the material's own. Those points omit Γ, so they can overstate even the slab's gap, and serve only to compare states. Where a molecule has no bound empty level, its LUMO is a state of its box. The dipole is the whole cell's, and is positive where its positive end is on top.", "in_order": [{"state": "the surface before the step", "is": "a minimum", "bonded_neighbours_Å": {"Ge11": "Ge27 2.44, Ge23 2.44, Ge12 2.53", "Ge12": "Ge24 2.53, Ge28 2.53, Ge11 2.53"}, "loewdin_charges_e": {"Ge11": 0.2, "Ge12": -0.09, "mean of all atoms": 0.03}, "gap_eV": {"r²SCAN+rVV10": 0.72, "HSE06-D3(BJ)": 1.07}, "band_edges_from_the_vacuum_eV": {"r²SCAN+rVV10": {"highest_filled": -5.14, "lowest_empty": -4.41}, "HSE06-D3(BJ)": {"highest_filled": -5.23, "lowest_empty": -4.15}}, "dipole_e_Å": -0.1}, {"state": "the arriving gas", "is": "a molecule of SiF₄", "lengths_Å": {"Si145–F146": 1.56}, "bonded_neighbours_Å": {"Si145": "F149 1.56, F148 1.56, F147 1.56, F146 1.56", "F146": "Si145 1.56"}, "loewdin_charges_e": {"Si145": 2.19, "F146": -0.47, "mean of all atoms": 0.06}, "homo_lumo_gap_eV": {"r²SCAN+rVV10": 10.54, "HSE06-D3(BJ)": 11.55}}, {"state": "the adsorbed complex", "is": "a minimum off the path, the lowest that was found with the gas whole, which may lie at another site", "energy_eV": -0.31, "lengths_Å": {"Si145–F146": 1.56, "F147–Ge11": 3.32, "F148–Ge6": 3.36}, "bonded_neighbours_Å": {"Ge6": "Ge18 2.44, Ge22 2.44, Ge5 2.53", "Ge11": "Ge27 2.44, Ge23 2.44, Ge12 2.53", "Si145": "F149 1.56, F146 1.56, F148 1.56, F147 1.56", "F146": "Si145 1.56", "F147": "Si145 1.56", "F148": "Si145 1.56"}, "loewdin_charges_e": {"Ge6": 0.22, "Ge11": 0.22, "Si145": 2.15, "F146": -0.46, "F147": -0.47, "F148": -0.47, "mean of all atoms": 0.03}, "gap_eV": {"r²SCAN+rVV10": 0.73, "HSE06-D3(BJ)": 1.08}, "dipole_e_Å": -0.1}, {"state": "the path's start", "is": "a minimum", "energy_eV": -0.23, "lengths_Å": {"Si145–Ge12": 3.87, "F146–Ge11": 2.88, "Si145–F146": 1.57}}, {"state": "the saddle", "is": "a saddle", "energy_eV": 0.41, "lengths_Å": {"Si145–Ge12": 2.56, "F146–Ge11": 2.16, "Si145–F146": 1.75}, "angles_deg": {"F146–Si145–Ge12": 80, "Si145–F146–Ge11": 119}, "imaginary_wavenumber_per_cm": 99, "bonded_neighbours_Å": {"Ge11": "F146 2.16, Ge27 2.45, Ge23 2.45, Ge12 2.46", "Ge12": "Ge24 2.46, Ge11 2.46, Ge28 2.46, Si145 2.56", "Si145": "F148 1.59, F149 1.59, F147 1.61, F146 1.75, Ge12 2.56", "F146": "Si145 1.75, Ge11 2.16"}, "loewdin_charges_e": {"Ge11": 0.34, "Ge12": -0.1, "Si145": 1.87, "F146": -0.44, "mean of all atoms": 0.03}, "gap_eV": {"r²SCAN+rVV10": 0.78, "HSE06-D3(BJ)": 1.13}, "dipole_e_Å": -0.73}, {"state": "the path's end", "is": "a minimum", "energy_eV": -0.48, "lengths_Å": {"Si145–Ge12": 2.34, "F146–Ge11": 1.76, "Si145–F146": 4.21}, "bonded_neighbours_Å": {"Ge11": "F146 1.76, Ge23 2.47, Ge27 2.47, Ge12 2.51", "Ge12": "Si145 2.34, Ge24 2.45, Ge28 2.45, Ge11 2.51", "Si145": "F148 1.58, F149 1.58, F147 1.59, Ge12 2.34", "F146": "Ge11 1.76"}, "loewdin_charges_e": {"Ge11": 0.59, "Ge12": -0.14, "Si145": 1.74, "F146": -0.48, "mean of all atoms": 0.03}, "gap_eV": {"r²SCAN+rVV10": 0.77, "HSE06-D3(BJ)": 1.13}, "dipole_e_Å": -0.51}]}, "structures": {"about": "Positions in Å of the reacting groups and the atoms that hold them, with the vacuum along +z. The slab is periodic in its plane, so two bonded atoms may be printed a cell apart. The minima and saddles are r²SCAN+rVV10's.", "the path's start": "Ge11 8.99 8.00 14.90; Ge12 11.38 7.99 15.72; Ge23 8.09 5.86 14.12; Ge24 11.91 6.12 14.12; Ge27 8.09 10.14 14.12; Ge28 11.91 9.88 14.13; Si145 9.19 8.62 18.84; F146 8.24 8.15 17.68; F147 10.14 7.45 19.23; F148 10.00 9.87 18.38; F149 8.31 8.99 20.07", "the saddle": "Ge11 8.85 8.00 14.92; Ge12 11.26 7.99 15.39; Ge23 8.08 5.82 14.12; Ge24 11.93 6.03 14.08; Ge27 8.08 10.18 14.12; Ge28 11.93 9.96 14.08; Si145 10.53 8.30 17.83; F146 8.97 8.02 17.08; F147 11.94 7.67 18.25; F148 10.64 9.89 17.78; F149 9.82 8.00 19.22", "the path's end": "Ge11 8.69 8.00 15.22; Ge12 11.20 8.00 15.28; Ge23 8.10 5.87 14.12; Ge24 11.91 6.01 14.03; Ge27 8.10 10.13 14.12; Ge28 11.91 9.99 14.03; Si145 12.37 8.00 17.31; F146 8.18 8.00 16.91; F147 13.93 8.04 17.01; F148 12.07 9.26 18.21; F149 12.12 6.72 18.18"}, "run_times": ["relaxations with the learned potential PET-MAD and D3(BJ) (144 atoms): 27 s on 8 vCPUs (AMD EPYC).", "r²SCAN+rVV10 relaxation in our DFT code, with the learned potential PET-MAD choosing the steps, 8 runs (144 to 149 atoms): 76 to 787 s each on 16 vCPUs (AMD EPYC, Intel Xeon).", "r²SCAN+rVV10 single point in our DFT code, with a search for lower electronic states, 11 runs (144 to 149 atoms): 153 to 983 s each on 16 vCPUs (AMD EPYC, Intel Xeon, Intel Xeon 6975P-C).", "search for the step's paths with the learned potential PET-MAD and D3(BJ) (149 atoms): 2,800 s on 16 vCPUs (AMD EPYC).", "r²SCAN+rVV10 relaxation of a molecule in our DFT code, with the learned potential PET-MAD choosing the steps (5 atoms): 40 s on 8 vCPUs (Intel Xeon).", "r²SCAN+rVV10 single point of a molecule in our DFT code, with a search for lower electronic states (5 atoms): 40 s on 8 vCPUs (Intel Xeon).", "r²SCAN+rVV10 search for saddles and their ends in our DFT code, with the learned potential PET-MAD choosing the steps (149 atoms): 2,459 s on 16 vCPUs (AMD EPYC).", "rev-vdW-DF2 single point of a molecule in our DFT code, with a search for lower electronic states (5 atoms): 17 s on 8 vCPUs (Intel Xeon).", "RPBE single point of a molecule in our DFT code, with a search for lower electronic states (5 atoms): 15 s on 8 vCPUs (AMD EPYC 9755).", "HSE06-D3(BJ) single point of a molecule in our DFT code, with a search for lower electronic states (5 atoms): 32 s on 8 vCPUs (AMD EPYC 9755).", "rev-vdW-DF2 single point in our DFT code, with a search for lower electronic states (144 atoms): 396 s on 16 vCPUs (Intel Xeon).", "RPBE single point in our DFT code, with a search for lower electronic states (144 atoms): 582 s on 16 vCPUs (Intel Xeon).", "a run of our DFT code that needed more memory, 2 runs (144 to 149 atoms): 469 to 470 s each on 16 vCPUs (AMD EPYC).", "HSE06-D3(BJ) single point in our DFT code, with a search for lower electronic states (144 atoms): 1,346 s on 32 vCPUs (AMD EPYC).", "rev-vdW-DF2 single points on 3 structures in our DFT code, with a search for lower electronic states (149 atoms): 993 s on 16 vCPUs (Intel Xeon).", "RPBE single points on 3 structures in our DFT code, with a search for lower electronic states (149 atoms): 2,235 s on 16 vCPUs (Intel Xeon).", "HSE06-D3(BJ) single points on 3 structures in our DFT code, with a search for lower electronic states (149 atoms): 4,346 s on 32 vCPUs (Intel Xeon).", "r²SCAN+rVV10 force constants by finite differences in our DFT code, 4 runs (144 to 149 atoms): 1,436 to 9,270 s each on 16 vCPUs (AMD EPYC, Intel Xeon).", "r²SCAN+rVV10 force constants by finite differences in our DFT code (5 atoms): 202 s on 8 vCPUs (AMD EPYC 9755).", "search for the lowest product with the learned potential PET-MAD and D3(BJ) (149 atoms): 355 s on 16 vCPUs (Intel Xeon)."]}